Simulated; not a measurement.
{"formula": "Y2Ag3BiS6", "space_group": "C2/m", "property": "surface energy and band edges", "of": {"face": "(2 0 -1)", "termination": "half a plane of Ag, with Ag at 0.12 Å and 3 S at 1.58 Å beneath it as cut"}, "method": {"name": "r²SCAN on a slab, with HSE06 for the band edges that are marked so", "program": "dft", "known_error": "In our tests on ten faces, ionisation energies were on average 0.4 eV off in HSE06 and 0.8 in r²SCAN, and up to 1.1 and 1.7 too low (MgO), and seven faces' affinities 0.3 and 0.4 eV off on average, and up to 0.9 and 1.2; the surface energy is untested."}, "notes": ["The cut leaves half of one plane on each side, and a face that ends in a whole plane can have very different values.", "The cut breaks 21.5 Ag–S (2.76 to 2.88 Å) bonds per nm², for the two new faces together.", "The slab is bare and stoichiometric. A learned potential (PET-OMat) chose its cut and starting positions, from which r²SCAN relaxed it, with its middle held. A reconstruction may have been missed.", "The remaining notes are on the crystal's structure and ground state.", "r²SCAN puts Cu's and Ag's filled d levels too high, so such a compound's gap is typically 0.6 to 1.1 eV too narrow, and can close.", "With spin–orbit coupling a gap in r²SCAN is usually too narrow, so it needn't be nearer the real one than the gap without."], "structure": {"cell": {"a": 17.015, "b": 4.011, "c": 7.764, "beta": 100.13}, "sites": [["Ag", "2a", 0, 0, 0], ["Ag", "4i", 0.3302, 0, 0.6794], ["Y", "4i", 0.3328, 0, 0.1698], ["Bi", "2c", 0, 0, 0.5], ["S", "4i", 0.1672, 0, 0.5866], ["S", "4i", 0.1691, 0, 0.0744], ["S", "4i", 0.4981, 0, 0.2437]], "relaxed_in": "r²SCAN", "starting_structure": "a calculated one from the Alexandria database", "slab": {"atoms": 72, "thickness_A": 18.6, "surface_cell": {"a": 8.02, "b": 10.65, "gamma": 79.1}}}, "values": {"surface_energy_J_per_m2": 0.41, "ionisation_energy_eV": 4.6, "electron_affinity_eV": 3.07, "ionisation_energy_hse06_eV": 4.85, "electron_affinity_hse06_eV": 2.93, "gap_at_face_eV": 1.52, "tensile_surface_stress_averaged_over_directions_N_per_m": -0.9, "outer_atoms_move_out_from_slab_middle_A": {"Ag": -0.6}}, "ground_state": {"method": "r²SCAN", "program": "dft", "energy_above_hull_meV_per_atom": 29, "magnetic_order": "none"}, "notes_on_the_results": {"notes": ["The values leave out spin–orbit coupling, which takes the crystal's gap from 1.52 to 1.18 eV, and can move both band edges."]}, "run_times": {"this_property": ["The learned potential PET-OMat, first guess at the structure, which DFT may not use (12 atoms): 12 s on 4 vCPUs (AMD EPYC).", "The learned potential PET-OMat, screening and relaxations of candidate slabs, 3 runs (at most 128 atoms): from 88 s (1 face) to 9.5 min (17 faces) on 16 vCPUs (AMD EPYC), summing to 13 min.", "r²SCAN single point, 12 runs: from 9 s (24 atoms, 3×3×3 k-mesh) to 69 s (72 atoms, 9 k-points, cell with vacuum) on 16 vCPUs, summing to 6.1 min.", "r²SCAN relaxation in a fixed cell, 6 runs (cell with vacuum): from 47 s (72 atoms, 4 k-points, 6 steps) to 2.8 min (72 atoms, 4 k-points, 11 steps) on 16 vCPUs, summing to 8.7 min.", "r²SCAN single point with band energies, 3 runs (72 atoms, cell with vacuum): from 87 s (6 k-points, bands at 17 k-points) to 2.7 min (9 k-points, bands at 20 k-points) on 16 vCPUs (Intel Xeon), summing to 6.5 min.", "r²SCAN single point with band energies, 2 runs (12 atoms, bands at 1 k-point): 10 s (30 k-points) and 14 s (36 k-points) on 4 vCPUs (Intel Xeon).", "HSE06 single point with band energies (12 atoms, 36 k-points, bands at 7 k-points): 35 s on 16 vCPUs (AMD EPYC).", "HSE06 single point, 2 runs (48 atoms, 4 k-points, cell with vacuum): 52 s to 2.2 min each on 16 vCPUs.", "Together these used 10 vCPU-hours.", "These runs were for 3 cuts of its faces together."]}}